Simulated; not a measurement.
{"formula": "La3MgO", "space_group": "Imm2", "property": "electric field gradients and quadrupole couplings", "method": {"name": "r²SCAN+rVV10", "program": "dft", "known_error": "In our tests on 74 crystals, 83 quadrupole couplings of various elements lay typically 10% from the measured ones, and within 25% four times in five, though small ones can be far off."}, "notes": ["The gradients are for atoms at rest. Vzz is the tensor's principal value of largest size. A coupling is the size of eQVzz/h, for the isotope's tabulated quadrupole moment Q (Stone, IAEA, INDC(NDS)-0833, 2021). A site's number counts its element's sites in the structure's order."], "caution": "Some of these results are doubtful; see the notes after them.", "values": {"sites": {"La1": {"Vzz_1e21_V_per_m2": 2.03, "asymmetry": 0.43, "Vzz_axis": "along c", "isotope": "139La", "quadrupole_coupling_size_MHz": 10.1, "highest_NQR_line_MHz": 2.13}, "La2": {"Vzz_1e21_V_per_m2": 32.4, "asymmetry": 0.79, "Vzz_axis": "along b", "isotope": "139La", "quadrupole_coupling_size_MHz": 161, "highest_NQR_line_MHz": 32.3}, "La3": {"Vzz_1e21_V_per_m2": -13.8, "asymmetry": 0.54, "Vzz_axis": "along c (towards a neighbouring O)", "isotope": "139La", "quadrupole_coupling_size_MHz": 68.7, "highest_NQR_line_MHz": 14.3}, "Mg": {"Vzz_1e21_V_per_m2": -0.32, "asymmetry": 0.8, "isotope": "25Mg", "quadrupole_coupling_size_MHz": 1.52, "highest_NQR_line_MHz": 0.416}, "O": {"Vzz_1e21_V_per_m2": 3.44, "asymmetry": 0.08, "isotope": "17O", "quadrupole_coupling_size_MHz": 2.13, "highest_NQR_line_MHz": 0.637}}}, "structure": {"cell": {"a": 4.266, "b": 5.499, "c": 12.25}, "sites": [["La", "2a", 0, 0, 0], ["La", "2a", 0, 0, 0.4379], ["La", "2b", 0, 0.5, 0.2097], ["Mg", "2b", 0, 0.5, 0.7119], ["O", "2b", 0, 0.5, 0.019]], "relaxed_in": "r²SCAN+rVV10", "starting_structure": "a calculated one from the Alexandria database"}, "ground_state": {"method": "r²SCAN+rVV10", "program": "dft", "energy_above_hull_meV_per_atom": 105, "magnetic_order": "none"}, "notes_on_the_results": {"notes": ["At Mg and O, a coarser mesh of k-points may change the gradient by up to a quarter, or by 0.04 × 10²¹ V/m² where it is small.", "Where the asymmetry is near 1, Vzz's sign and axis say little.", "The remaining notes are on the crystal's structure and ground state.", "The crystal lies 105 meV per atom above another structure of this formula, one from Alexandria in space group Pm-3m."]}, "run_times": {"this_property": ["r²SCAN+rVV10 single point with electric field gradients, 2 runs (5 atoms): 15 s (1,296 k-points) and 24 s (3,000 k-points) on 16 vCPUs (AMD EPYC)."]}}